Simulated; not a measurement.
{"formula": "BaPd6As2", "space_group": "P4/mmm", "property": "relaxed structure and formation energy", "method": {"name": "r²SCAN", "program": "dft", "known_error": "On compounds other than oxides and halides in our tests, it missed measured formation enthalpies by 0.06 eV per atom and volumes by 1.6% on average. Its competing phases and elements may have used any of our builds. Put on one zero, their energies agreed within 0.13 meV per atom in nine of ten, but about one magnetic run in fifty ended in another state."}, "notes": ["A learned potential took the relaxation's first steps, and DFT finished it. No distortion of lower symmetry was looked for, except any that an order of spins or orbitals brings, so the crystal may be unstable against one.", "The hull is built from a list of measured and predicted phases of these elements, in the same method. Most of those were relaxed by a learned potential and then loosely by DFT, which in a few left the potential's cell as it was.", "In our tests the cohesive energies of 22 transition metals missed by 0.4 eV per atom on average, and a compound carries its elements' errors in proportion.", "The states at the Fermi level are averaged over about 0.1 eV.", "A label such as Pd1 counts that element's sites, in the structure's order.", "The formation energy is relative to bcc Ba, fcc Pd (ferromagnetic in r²SCAN, unlike the real metal; the moments lower that metal by about 10 meV per Pd atom) and black As (not its usual form).", "Our list of phases has no other structure of this formula, so none was compared."], "structure": {"cell": {"a": 4.202, "c": 9.711}, "sites": [["Ba", "1a", 0, 0, 0], ["Pd", "1b", 0, 0, 0.5], ["Pd", "1d", 0.5, 0.5, 0.5], ["Pd", "4i", 0, 0.5, 0.3134], ["As", "2h", 0.5, 0.5, 0.1865]], "relaxed_in": "r²SCAN", "before_relaxation": {"source": "a calculated one from the Alexandria database", "space_group": "P4/mmm", "cell": {"a": 4.228, "c": 9.796}, "sites": [["Ba", "1a", 0, 0, 0], ["Pd", "1b", 0, 0, 0.5], ["Pd", "1d", 0.5, 0.5, 0.5], ["Pd", "4i", 0, 0.5, 0.3107], ["As", "2h", 0.5, 0.5, 0.1825]]}}, "values": {"formation_energy_eV_per_atom": -0.514, "energy_above_hull_meV_per_atom": 76, "cohesive_energy_eV_per_atom": 4.11, "band_gap_eV": 0.0, "states_at_fermi_level_per_eV_per_atom": 0.65, "unenhanced_sommerfeld_coefficient_mJ_per_K2_per_mol_of_atoms": 1.53, "density_g_per_cm3": 8.96, "volume_Å3_per_atom": 19.05, "magnetic_order": "none", "dimensions_of_bonding": 3, "is_polar": false, "nearest_neighbours_Å": {"Pd–As": 2.44, "Pd–Pd": 2.77, "Ba–As": 3.48}, "neighbours": {"Ba": "8 As at 3.48 Å [BaAs₈ cube]", "Pd1": "12 Pd (8 at 2.77 and 4 at 2.97 Å) [cuboctahedron]", "Pd2": "12 Pd (8 at 2.77 and 4 at 2.97 Å) and 2 As at 3.04 Å", "Pd3": "2 As at 2.44 Å (119° apart) and 8 Pd (4 at 2.77 and 4 at 2.97 Å)", "As": "5 Pd (4 at 2.44 and 1 at 3.04 Å) and 4 Ba at 3.48 Å"}, "shortest_distances_of_other_pairs_Å": {"Ba–Pd": 3.7}, "lowest_mixture_of_other_formulas": [{"formula": "BaPd3As", "space_group": "I4_1md", "share_of_atoms": 0.556, "formation_energy_eV_per_atom": -0.769, "structure_is_by_analogy": true}, {"formula": "Pd3As", "space_group": "I-4", "share_of_atoms": 0.444, "formation_energy_eV_per_atom": -0.368, "structure_is_from": "the Materials Project"}], "energy_above_that_mixture_meV_per_atom": 76}, "notes_on_the_results": {"notes": ["Through its 8 As, Ba shares faces with 4 Ba, and edges with 4 Ba. That count leaves out Pd.", "No lower state came from starting with parallel or opposed spins."]}, "run_times": {"relaxation_and_ground_state": ["The learned potential PET-MAD, first guess at the structure, which DFT may not use (9 atoms): 18 s on 4 vCPUs (AMD EPYC).", "r²SCAN single point, 11 runs: from 11 s (9 atoms, 196 k-points, light settings) to 40 s (18 atoms, 98 k-points, spin-polarised, light settings) on 4 vCPUs, summing to 3.9 min.", "r²SCAN relaxation (9 atoms, 256 k-points, 6 steps): 24 s on 4 vCPUs (AMD EPYC).", "r²SCAN single point with band energies (9 atoms, 256 k-points, bands at 144 k-points): 11 s on 16 vCPUs (AMD EPYC).", "Together these used 21 vCPU-minutes."]}}